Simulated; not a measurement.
{"formula": "Ta3Si", "space_group": "P4_2/n", "property": "a calculation that gave no result", "of": {"calculation": "a search for hops in a learned potential", "settings": {"ion": "Ta", "by": "vacancy"}}, "method": {"name": "a search for hops in a learned potential, for the crystal as relaxed in r²SCAN", "program": "UPET 0.3.1, and the DFT code"}, "caution": "The crystal's structure or ground state is in some doubt; see the notes after the results.", "structure": {"origin_choice": 2, "cell": {"a": 10.168, "c": 5.194}, "sites": [["Ta", "8g", 0.0364, 0.563, 0.2357], ["Ta", "8g", 0.104, 0.2312, 0.0244], ["Ta", "8g", 0.1495, 0.6641, 0.7188], ["Si", "8g", 0.045, 0.2194, 0.5308]], "relaxed_in": "r²SCAN", "starting_structure": "a calculated one from the Materials Project"}, "ground_state": {"method": "r²SCAN", "program": "dft", "energy_above_hull_meV_per_atom": 0, "magnetic_order": "none"}, "notes_on_the_results": {"notes": ["No barrier is given for Ta by vacancies, since the lowest path that was found between Ta's own sites needs a hop of 2.89 Å, while Si's lie 2.57 Å from them, so that a cycle of jumps through those, which isn't tried, may be lower. So DFT had no sound path to calculate. The search ran in the learned potential PET-MAD, in a supercell of 64 atoms that repeats every 10.4 Å, with the crystal's lattice held. The vacancy and its saddles were then relaxed again in a cell of 256 atoms (17.7 Å), whose energies are given. The vacancy is lowest at Ta2. It is 0.41 eV higher at Ta1 and 0.69 eV higher at Ta3. Energies are counted from the vacancy's lowest form. The vacancy's lowest hops are one from Ta3 to Ta3, of 2.69 Å in the ab plane, with its saddle at 1.10 eV; one from Ta2 to Ta1, of 2.89 Å, at 1.85 eV; one from Ta2 to Ta1, of 2.87 Å, at 1.91 eV; one from Ta1 to Ta3, of 2.95 Å, at 2.24 eV; one from Ta2 to Ta3, of 3.09 Å, at 2.43 eV. Of 20 candidate hops, 16 were followed to a saddle. The search dropped 2 of the 20 beforehand, for lying over about 5 eV halfway or for sliding to another resting place. As the potential relaxes them, without DFT, the hops that it followed to a saddle cross the crystal along c at 1.91 eV, which fails a check and may be far off. That figure doesn't count as a value. Every barrier, place, length and energy here, but the perfect crystal's, comes from structures that the learned potential relaxed and DFT didn't. Within one search, any second potential only recalculates the energies, with no atom moved, and its figures aren't given here.", "The remaining notes are on the crystal's structure and ground state.", "Learned potentials relaxed some other structures of this formula and put them higher, and DFT didn't calculate them, so one may still be lower."]}, "run_times": {"this_calculation": ["The learned potential PET-MAD, relaxations and nudged elastic bands for a vacancy's hops, then single points of the smaller cell in PET-OMat (63 atoms, at least 16 paths, minima and saddles relaxed again with 255 atoms): 8.7 min on 16 vCPUs (AMD EPYC)."]}}